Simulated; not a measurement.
{"formula": "Cs2AgInCl6", "space_group": "Fm-3m", "property": "relaxed structure and ground state", "method": {"name": "revPBE+D3", "program": "dft", "in_general": "The crystal is relaxed with density functional theory in a plane-wave PAW code, using revPBE+D3, with spin. That is revPBE, a GGA functional, with the D3(BJ) correction for dispersion forces. DFT starts from a learned potential's guess (PET-MAD or PET-OMat) where that lies near the starting structure, and from the starting structure too where the guess goes far. A few collinear magnetic orders are tried wherever a moment survives, and the relaxation keeps the starting symmetry unless such an order lowers it. All this is at 0 K, for perfectly ordered crystals, without zero-point energy, spin–orbit coupling or a Hubbard U."}, "values": {"volume_Å3_per_atom": 29.64, "density_g_per_cm3": 3.93, "formation_energy_eV_per_atom": -1.526, "band_gap_eV": 1.11, "least_direct_gap_eV": 1.11, "magnetic_order": "none"}, "structure": {"cell": {"a": 10.584}, "sites": [["Cs", "8c", 0.25, 0.25, 0.25], ["Ag", "4a", 0, 0, 0], ["In", "4b", 0.5, 0.5, 0.5], ["Cl", "24e", 0.2584, 0, 0]], "relaxed_in": "revPBE+D3", "starting_structure": "a measured one from the Crystallography Open Database", "before_relaxation": {"space_group": "Fm-3m", "cell": {"a": 10.469}, "sites": [["Cs", "8c", 0.25, 0.25, 0.25], ["Ag", "4a", 0, 0, 0], ["In", "4b", 0.5, 0.5, 0.5], ["Cl", "24e", 0.2602, 0, 0]]}}, "measured": ["Measured at 213 K: a = 10.469 Å (Tran et al., Materials Horizons, 2017; COD 1546186). The relaxed volume is 3.3% larger. In the measured cell, the relaxed fractional coordinates put every atom within 0.02 Å of its measured place."], "notes_on_the_results": {"notes": ["Relaxed Cs₂AgInCl₆: space group Fm-3m, 10 atoms in the primitive cell, 29.64 Å³ per atom, 3.93 g/cm³", "Neighbours: Cs has 12 Cl at 3.74 Å [CsCl₁₂ cuboctahedron]. Ag has 6 Cl at 2.74 Å [AgCl₆ octahedron]. In has 6 Cl at 2.56 Å [InCl₆ octahedron]. Cl has 1 In at 2.56 Å, 1 Ag at 2.74 Å (In–Cl–Ag 180°) and 4 Cs at 3.74 Å.", "Formation energy: −1.526 eV per atom, from bcc Cs (space group Im-3m), fcc Ag (space group Fm-3m), fcc In (space group Fm-3m, not its usual form) and Cl₂ molecules.", "Magnetism: no moments survive from a start with parallel spins.", "Band gap (revPBE+D3): 1.11 eV, direct, at Γ."]}, "run_times": {"this_calculation": ["revPBE+D3 single point, 2 runs (10 atoms): 5 s (3×3×3 k-mesh, spin-polarised) and 6 s (5×5×5 k-mesh) on 4 vCPUs (Intel Xeon).", "revPBE+D3 relaxation (10 atoms, 3×3×3 k-mesh, 5 steps): 7 s on 4 vCPUs (Intel Xeon).", "revPBE+D3 single point with band energies, 2 runs (10 atoms, 3×3×3 k-mesh): 5 s (bands at 2 k-points) and 9 s (bands at 20 k-points) on 4 vCPUs (Intel Xeon).", "s-dftd3, D3 dispersion energies at several volumes (10 atoms): 1 s on 4 vCPUs (Intel Xeon).", "Together these used 2.2 vCPU-minutes."]}}